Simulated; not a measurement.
{"subject": "Segregation of H as an interstitial to the Σ9 (221)[1-10] symmetric tilt boundary of RuAl (CsCl type)", "series": ["Guests as interstitials at the Σ9 (221)[1-10] symmetric tilt boundary of RuAl (CsCl type), in which the guest changes", "H as an interstitial at the grain boundaries of RuAl (CsCl type), in which the boundary changes"], "method": "Plane-wave PAW r²SCAN, at a cutoff of 510 eV, with no spin–orbit coupling, zero-point energy or entropy. The periodic cell has 144 sites and one guest for every 0.80 nm² of the boundary, 8.9 Å from its images. Its size is fixed, and its second boundary, whose atoms are held, is 12.2 Å away. The learned potential PET-MAD proposed forms at the boundary from 65 starts. r²SCAN relaxed 10 of those forms, mostly the likeliest to be lowest. The perfect crystal, in a cell of 128 sites, was searched likewise. Throughout, the perfect crystal included, the guest is an added atom. It may prefer another sort of site, which isn't compared here. A guest beside a vacancy wasn't tried, and a large one may lie lower there. Relaxations ran to 0.015 eV/Å, looser than the program's default, on 5 k-points with a Gaussian smearing of 0.25 eV. Each energy is a single point on 30 k-points, at a smearing of 0.15 eV, with a search for lower electronic states, extrapolated to no smearing. In those the program solves a few k-points and interpolates to the rest, which isn't its default, and the search's trials take a coarser mesh. The other cells' meshes are about as dense. The other methods are such single points on r²SCAN's lowest structures, scaled to their own volume of RuAl: PBEsol (480 eV, lengths × 0.9975) and RPBE (480 eV, lengths × 1.0131). Neighbours are an element's atoms up to 1.25 times as far as its nearest. A segregation energy is a form's energy less that of the guest's lowest form in the perfect crystal, so a negative one means that the boundary binds it. Whether the guest would dissolve or precipitate isn't tested.", "known_errors": "In our tests on 6 cases in conducting compounds, twice the area moved the lowest segregation energy by 0.03 eV on average (3% of the mean size, and at most 0.05 eV), and the change in the work of separation by 0.02 eV on average (2% of the mean size, and at most 0.03 eV). Harder searches on other potentials found a form over 0.05 eV lower, in the bulk or at the boundary, in 1 of 20 random cases, and on the faces in 1 of 20. The wider cells were of NiAl, RuAl and TiN, the searches were in those, ZrN and TaN, and neither had a silicide or an antisite. An added guest in a conducting compound has many forms. ", "lab_check": "Too few measurements could be compared to pass or fail our segregation energies in conducting compounds. Against the only one, a loosely measured free energy in NiAl, r²SCAN bound the guest too strongly, by 438% of the measured size.", "clean_boundary": {"method": "r²SCAN", "crystal": "CsCl type", "sigma": 9, "disorientation_deg": 38.94, "energy_J_m2": 1.582, "excess_volume_A": 0.28, "work_of_separation_J_m2": 3.98, "roomiest_hole_radius_A": 2.03, "roomiest_hole_radius_in_the_bulk_A": 1.67, "repeat_in_coincidence_cells": 1, "found_by": "A search of 1,009 trials on interatomic potentials, ranked by the learned PET-MAD, varied the grains' slide, the boundary's number of atoms and its repeat, at the crystal's composition. r²SCAN relaxed the lowest candidates, and this is the lowest of those that ended soundly, or the simplest that ties with it. Another form lies within 3% of its energy."}, "in_the_perfect_crystal": [{"form": "interstitial", "r²SCAN": {"nearest_site_of_the_clean_cell_A": 1.62, "guest_to_neighbours_A": {"Ru": [1.67, 1.67], "Al": [1.84, 1.84]}, "guest_Voronoi_volume_A3": 7.5, "largest_move_of_the_host_A": 0.12, "guest_Bader_charge_e": -0.55}}], "at_the_boundary": [{"form": "interstitial, 1.2 Å from the plane", "such_places_per_nm2": 14.98, "r²SCAN": {"nearest_site_of_the_clean_cell_A": 1.72, "guest_to_neighbours_A": {"Ru": [1.77, 1.79], "Al": [2.0, 2.13]}, "guest_Voronoi_volume_A3": 9.2, "largest_move_of_the_host_A": 0.52, "guest_Bader_charge_e": -0.37, "segregation_energy_eV": -0.44}}, {"form": "interstitial, 1.8 Å from the plane", "such_places_per_nm2": 14.98, "r²SCAN": {"nearest_site_of_the_clean_cell_A": 1.66, "guest_to_neighbours_A": {"Ru": [1.73, 1.74], "Al": [2.03, 2.36]}, "guest_Voronoi_volume_A3": 9.6, "largest_move_of_the_host_A": 0.49, "guest_Bader_charge_e": -0.3, "segregation_energy_eV": -0.4}}, {"form": "interstitial, 1.4 Å from the plane", "such_places_per_nm2": 14.98, "r²SCAN": {"nearest_site_of_the_clean_cell_A": 1.65, "guest_to_neighbours_A": {"Ru": [1.76, 1.77], "Al": [1.97, 2.16]}, "guest_Voronoi_volume_A3": 10.1, "largest_move_of_the_host_A": 0.49, "guest_Bader_charge_e": -0.42, "segregation_energy_eV": -0.27}}, {"form": "interstitial, on the plane", "such_places_per_nm2": 7.49, "r²SCAN": {"nearest_site_of_the_clean_cell_A": 1.74, "guest_to_neighbours_A": {"Ru": [1.77, 1.77], "Al": [2.03, 2.08, 2.31, 2.32]}, "guest_Voronoi_volume_A3": 8.9, "largest_move_of_the_host_A": 0.07, "guest_Bader_charge_e": -0.51, "segregation_energy_eV": -0.25}}, {"form": "interstitial, on the plane", "such_places_per_nm2": 7.49, "r²SCAN": {"nearest_site_of_the_clean_cell_A": 1.51, "guest_to_neighbours_A": {"Ru": [1.76, 1.78, 1.85], "Al": [1.8]}, "guest_Voronoi_volume_A3": 9.3, "largest_move_of_the_host_A": 0.6, "guest_Bader_charge_e": -0.48, "segregation_energy_eV": -0.2}}, {"form": "interstitial, on the plane", "such_places_per_nm2": 3.75, "r²SCAN": {"nearest_site_of_the_clean_cell_A": 1.63, "guest_to_neighbours_A": {"Ru": [1.62], "Al": [1.86, 1.86, 2.15, 2.15]}, "guest_Voronoi_volume_A3": 8.8, "largest_move_of_the_host_A": 0.14, "guest_Bader_charge_e": -0.71, "segregation_energy_eV": -0.17}}], "lowest_form": {"segregation_energy_eV": {"r²SCAN": -0.44, "PBEsol": -0.43, "RPBE": -0.39}, "agreement": "The methods agree on the sign. In r²SCAN, PBEsol and RPBE the boundary binds the guest. They span 0.05 eV, or 11% of the largest."}, "cohesion": {"method": "The cell is parted at the weakest cut that was found for the clean boundary (others may be as weak) by 13 Å of vacuum, with a dipole correction, and relaxed. The change in the work of separation is the guest's energy on the faces less that in its lowest form at the boundary (Rice and Wang's measure), so a positive one strengthens it and a negative one embrittles it. This is ideal brittle parting, with no plasticity, and it matters only as far as the guest gathers there. r²SCAN relaxed 9 of the potential's forms on the faces.", "lab_check": "Too few measurements could be compared to pass or fail our changes to cohesion in conducting compounds. r²SCAN had the right sign for 0 of 2 guests that mechanical tests find to strengthen NiAl's boundaries, or for 2 of 2 with the guest left where the cut finds it. No other compound was checked.", "doubts": ["Some of these results are doubtful; see the notes after them."], "with_the_guest_in_its_lowest_form_on_or_just_under_either_face": {"form": "added, 0.5 Å beyond the outermost plane of a face that ends in Al and Ru", "r²SCAN": {"guest_to_neighbours_A": {"Ru": [1.69], "Al": [1.89]}, "largest_move_of_the_host_A": 0.08, "guest_Bader_charge_e": -0.46, "change_in_work_function_eV": 0.01, "segregation_energy_eV": -1.09}, "change_in_work_of_separation_eV_per_guest": {"r²SCAN": -0.65, "PBEsol": -0.63, "RPBE": -0.66}, "at_this_coverage": {"r²SCAN": {"J_m2": -0.13, "percent_of_the_clean_work": -3.3}}, "agreement": "The methods agree on the sign. In r²SCAN, PBEsol and RPBE it lowers the work of separation of the boundary. They span 0.03 eV, or 5% of the largest."}, "with_the_guest_left_where_that_cut_finds_it": {"form": "added, 0.9 Å beyond the outermost plane of a face that ends in Al and Ru", "r²SCAN": {"guest_to_neighbours_A": {"Ru": [1.68], "Al": [1.95]}, "largest_move_of_the_host_A": 0.07, "guest_Bader_charge_e": -0.45, "change_in_work_function_eV": -0.01, "segregation_energy_eV": -0.99}, "change_in_work_of_separation_eV_per_guest": {"r²SCAN": -0.54, "PBEsol": -0.53, "RPBE": -0.56}, "at_this_coverage": {"r²SCAN": {"J_m2": -0.11, "percent_of_the_clean_work": -2.7}}, "agreement": "The methods agree on the sign. In r²SCAN, PBEsol and RPBE it lowers the work of this parting, which isn't the easiest. They span 0.03 eV, or 5% of the largest."}, "notes_on_the_results": {"doubts": ["In r²SCAN, PBEsol and RPBE, on the faces, the cell without the guest is magnetic, and the guest can change its moments.", "So its faces are metastable, and the value of a guest that disturbs them is unsure by up to about 0.4 eV."]}}, "structure": {"about": "The lowest form at the boundary, relaxed in r²SCAN, in Å, from the guest outwards. The boundary is normal to z.", "cell": [[6.328, 6.328, 0.0], [-6.328, 6.328, 0.0], [0.0, 0.0, 24.43]], "atoms": "H 0.00 0.00 0.00; Ru -1.21 -0.51 1.18; Ru 0.84 -1.23 -1.00; Al -1.30 0.08 -1.52; Al 0.89 0.90 1.72; Ru -1.25 2.15 -0.07; Ru 0.84 1.58 -1.77; Al 0.88 -2.06 1.20; Al -1.28 -2.61 -0.47; Ru 2.95 -0.51 1.20; Al 2.95 0.07 -1.45; Ru -1.29 2.18 2.46; Al 0.84 -0.50 -3.46; Ru 2.92 2.14 -0.05; Al -3.35 0.87 1.19; Ru 0.86 -1.21 3.39; Ru -3.37 -1.21 -0.99; Ru -1.27 -1.95 -2.97; Al 0.85 3.75 -0.47; Al 2.98 -2.58 -0.47; Al -1.24 -2.56 2.88; Al -1.22 0.10 3.86; Al -1.27 3.01 -2.49; Al -3.37 -2.03 1.20; Ru -3.38 1.58 -1.75; Ru -1.27 0.88 -3.92; Al 0.83 -3.33 -2.49; Ru 0.87 -4.19 -0.07; Ru 3.04 2.17 2.48; Ru 2.94 -1.94 -2.96; Ru 0.87 1.61 4.25; Al -1.25 4.32 1.21; Al 0.86 3.73 2.89; Al -3.38 -0.50 -3.45; Al 2.97 -2.56 2.88; Al 2.96 0.09 3.86; Al 2.95 3.00 -2.47; Ru -3.34 -1.19 3.38; Ru 0.86 -4.19 2.48; Ru 2.95 0.87 -3.90; Al 0.85 2.25 -4.36; Ru -1.27 -4.76 -1.76; Al 5.07 0.88 1.10; Ru 5.07 -1.21 -0.99; Ru 0.84 4.38 -2.96; Ru -3.36 1.58 4.15; Ru -5.47 -0.51 1.21; Ru 0.84 -2.64 -4.91; Al -5.49 0.07 -1.46; Al -1.26 -1.19 -5.47; Ru -1.24 -1.93 5.37; Al -1.25 3.02 4.89; Al 0.86 -0.49 5.85; Al -3.38 2.25 -4.36; Al 0.86 -3.31 4.89; Ru 0.85 0.18 -5.93; Al -1.27 -4.09 -4.36; Al 5.06 -0.51 -3.45; Ru 5.08 -1.20 3.40; Ru -1.27 3.69 -4.91; Al 2.95 -1.19 -5.46; Ru -1.24 -4.75 4.15; Ru 2.97 -1.93 5.37; Al 2.97 3.03 4.89; Ru -1.25 0.89 6.31; Ru -3.37 -2.64 -4.91; Al -1.26 1.56 -6.38; Al -5.46 0.06 3.86; Ru 0.84 -5.46 -3.90; Al -3.35 -0.49 5.85; Ru -3.37 0.18 -5.93; Ru 0.86 4.40 5.38; Ru 2.97 0.89 6.31; Al 2.96 1.56 -6.37; Al 0.86 2.26 6.79; Ru 0.85 3.00 -6.85; Al 0.85 5.14 -5.46; Al 0.85 -1.95 -7.34; Ru -1.26 -3.33 -6.85; Al 5.08 -0.49 5.85; Ru 5.06 0.18 -5.93; Ru 0.86 -2.63 7.32; Al -3.36 2.26 6.76; Al -1.25 -4.07 6.76; Al 0.85 -4.77 -6.37; Al -1.25 -1.18 7.87; Ru 2.95 -3.33 -6.85; Ru -1.26 -0.52 -8.08; Ru -1.25 3.70 7.32; Al -3.37 -1.95 -7.33; Ru 0.86 -5.44 6.31; Ru 0.86 0.19 8.34; Al 0.85 0.99 -8.37; Ru -3.36 -2.62 7.32; Al 2.97 -1.18 7.87; Ru 2.96 -0.52 -8.08; Al -1.26 4.38 -7.34; Ru -3.36 0.19 8.33; Al -1.25 1.56 8.78; Al -3.37 0.99 -8.36; Ru -1.26 2.27 -8.83; Al 2.97 1.56 8.78; Al 0.86 5.15 7.87; Ru 2.96 2.27 -8.83; Ru 0.85 -4.06 -8.83; Ru 5.08 0.19 8.33; Ru -5.48 -0.52 -8.08; Ru 0.86 3.01 9.26; Al -1.26 -2.69 -9.34; Al 5.07 0.99 -8.36; Ru 0.85 -1.08 -9.75; Ru -1.25 -3.32 9.26; Al 0.86 -1.95 9.74; Al 0.86 -4.76 8.78; Al 0.85 3.64 -9.34; Al 2.96 -2.69 -9.34; Ru 2.97 -3.32 9.26; Ru -3.37 -1.08 -9.75; Al -3.36 -1.95 9.74; Ru -1.25 -0.51 10.48; Al -1.25 4.38 9.74; Al 0.85 0.99 10.77; Ru 2.96 -0.51 10.48; Ru 5.07 -1.08 -9.75; Al -1.26 0.18 -11.01; Ru 0.85 1.58 -11.01; Al -3.36 0.99 10.77; Al 2.96 0.18 -11.01; Al -1.26 3.09 -11.01; Al 0.85 -3.24 -11.01; Ru -1.26 2.27 11.23; Ru -3.37 1.58 -11.01; Al 2.96 3.09 -11.01; Ru 2.96 2.27 11.23; Ru -5.47 -0.51 10.49; Al 5.07 0.99 10.77; Ru 0.85 -4.05 11.23; Ru -1.26 -4.75 -11.01; Al -1.26 -2.69 11.75; Ru 0.85 -1.08 12.15; Al -5.48 0.18 -11.01; Al 0.85 3.64 11.75; Al 2.96 -2.69 11.75; Ru -3.37 -1.08 12.15; Ru 5.07 -1.08 12.15"}, "run_times": ["relaxations with the learned potential PET-MAD, which propose the guest's sites, 3 runs (128 to 144 atoms): 80 to 314 s each on 16 vCPUs (AMD EPYC).", "r²SCAN relaxation, 22 runs (128 to 145 atoms): 104 to 890 s each on 8 vCPUs (AMD EPYC, Intel Xeon).", "r²SCAN single point, with a search for lower electronic states, in the DFT code, 9 runs (128 to 145 atoms): 37 to 106 s each on one H200.", "r²SCAN single point, with a search for lower electronic states, in the DFT code (129 atoms): 34 s on one H100.", "PBEsol stresses of the perfect crystal, for its lattice, in the DFT code (2 atoms): 5 s on 16 vCPUs (AMD EPYC).", "PBEsol single point, with a search for lower electronic states, in the DFT code, 7 runs (128 to 145 atoms): 20 to 80 s each on one H200.", "RPBE stresses of the perfect crystal, for its lattice, in the DFT code (2 atoms): 5 s on 16 vCPUs (AMD EPYC).", "RPBE single point, with a search for lower electronic states, in the DFT code, 2 runs (128 to 129 atoms): 24 s each on one H100.", "r²SCAN single point, with a search for lower electronic states, in the DFT code, 3 runs (144 to 145 atoms): 712 to 917 s each on 16 vCPUs (AMD EPYC, Intel Xeon).", "RPBE single point, with a search for lower electronic states, in the DFT code, 5 runs (144 to 145 atoms): 21 to 67 s each on one H200.", "r²SCAN relaxation, 7 runs (144 to 145 atoms): 20 to 64 s each on one H200.", "r²SCAN relaxation, 4 runs (145 atoms): 683 to 1,017 s each on 16 vCPUs (AMD EPYC)."]}